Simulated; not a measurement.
{"formula": "BaPd3Si", "space_group": "Imma", "property": "Bader charges", "method": {"name": "r²SCAN, with Bader's analysis of the density", "program": "our DFT code", "known_error": "In our tests on over 100 crystals, our DFT code's and VASP's mean charges of an element differed by 0.01 e in the median, and by about 0.3 e at most, in perchlorates, where our DFT code's match a calculation with all the electrons."}, "notes": ["A Bader charge is not an oxidation state: in a salt it's usually smaller, and in an alloy it also counts how the atoms share the space.", "Our own script averages the atoms' charges, and gives any maximum of the density on a bond between two like atoms of a non-metal or metalloid to those atoms.", "Electrons between the atoms, as in an electride, count as an atom's unless the density has a maximum there."], "structure": {"cell": {"a": 5.848, "b": 9.407, "c": 7.617}, "sites": [["Ba", "4e", 0, 0.25, 0.4371], ["Pd", "4e", 0, 0.25, 0.9081], ["Pd", "8g", 0.25, 0.5405, 0.25], ["Si", "4a", 0, 0, 0]], "relaxed_in": "r²SCAN", "starting_structure": "a calculated one from the Alexandria database"}, "values": {"mean_charges_e": {"Ba": 1.33, "Pd": -0.6, "Si": 0.48}, "mean_basin_volumes_Å3": {"Ba": 25.4, "Pd": 21.6, "Si": 14.5}}, "ground_state": {"method": "r²SCAN", "program": "our DFT code", "energy_above_hull_meV_per_atom": 13, "magnetic_order": "none"}, "notes_on_the_results": {"notes": ["The remaining notes are on the crystal's structure and ground state.", "The crystal lies 13 meV per atom above another structure of this formula, one built by analogy with a form of BaPd₃P, in space group I4_1md."]}, "run_times": {"this_property": ["Our DFT code, r²SCAN single point with Bader charges (10 atoms, 500 k-points): 43 s on 4 vCPUs (AMD EPYC)."]}}